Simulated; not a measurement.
{"step": "CH3F* → CH3* + F*", "face": "β-Mo₂N(001)", "about": "Part of a network of reactions for the thermal atomic layer deposition of Mo2N on itself. The slab was cut from the crystal at rev-vdW-DF2's lattice (a = 4.244, c = 7.987 Å), and is 10.3 Å thick, with its lowest 67% of atoms held and Mo and N outermost. In rev-vdW-DF2 it had the lowest surface energy of 12 endings with the film's own formula, of 8 low-index faces that aren't polar, each in its smallest cell. In rev-vdW-DF2's tests of this slab with Cl, CO and an adatom, a finer k-mesh than the energies' moved an energy of adsorption by up to 0.03 eV (1.3%), a wider cell (where the site was the same) by 0.01 eV (0.4%), and more held layers by 0.01 eV (0.6%), where the percentages are of those energies' mean size. In rev-vdW-DF2 3.5% of the bulk crystal's phonon modes are imaginary, down to 125i cm⁻¹, so it may distort, though this slab didn't. By that functional's static energies this ending would take up more N wherever the film is stable, so a lone fragment here binds to a face that would probably be partly covered. Vibrations are taken on a rigid slab, so by the reduced mass the stretch of a bond to one of its N, other than H's, can be a quarter or more too low. The film is taken to be this form of the crystal, though it may grow in another, or be amorphous.", "method": "Plane-wave PAW DFT in our DFT code. rev-vdW-DF2 made the structures and vibrations, from starts that learned potentials proposed, and r²SCAN+rVV10, optB88-vdW and RPBE are single points on those structures. optB88-vdW is close kin to rev-vdW-DF2, so their agreement shows little, and RPBE has no dispersion, so it binds large fragments too weakly. A star marks what is adsorbed. Each fragment is alone in its cell on a clean face, where a film that grows is crowded and rough. Energies are electronic, with no zero-point energy unless they say so. The slab is Mo72N36, with its lowest 72 atoms held, in a cell of 1.08 nm² by 27.5 Å, with a dipole correction. Its k-mesh is 2×2 shifted for structures and 3×3 shifted for energies, which are extrapolated from a Gaussian smearing of 0.2 eV. Each energy had a search for lower electronic states. rev-vdW-DF2's also tested for a magnet, and the other methods have spin only where it found one. Wavenumbers are with the slab held still, so by the reduced mass the stretch of a bond to one of its atoms is too low, by up to about half where that atom is much the lighter. Reactants and products are each at their lowest found, and apart, from runs that aren't among those timed here. Free molecules and solids were relaxed in rev-vdW-DF2 too, in cells and meshes of their own, and each method has one cutoff for them and the slab. Atoms count as bonded within 1.22 times the sum of their covalent radii plus 0.1 Å, and hollows of different stacking aren't told apart.", "search": "The learned potential PET-MAD began 18 scans and 40 guesses with the bonds half made, and refined the lowest, which it also tried at 24 other places. Another learned potential climbed from 32 copies of the lowest tops. DFT tried 4 of the lowest paths, and a lower one may exist. Moves between sites and conformers are taken to be faster than the step. One calculator jumped between all these structures, which is the likely cause of any warning on its trajectory's energy.", "known_errors": ["Against 15 barriers of small molecules on Ru, Rh, Ir and NiAl, derived from measurements (three are those of functionals that match molecular beams, one of them RPBE), the mean absolute error was 0.41 eV (46% of the mean size) in rev-vdW-DF2, 0.50 (55%) in r²SCAN+rVV10, 0.35 (39%) in optB88-vdW and 0.16 (18%) in RPBE. On average rev-vdW-DF2 put the 7 from the gas 0.56 eV (77%) too low, the 5 splittings on the surface 0.29 eV (31%) too low and the 3 recombinations 0.28 eV (22%) too high. In rev-vdW-DF2, 29 differences between them of over 0.2 eV (0.87 on average) were 58% off, and 86% had the right sign. So rev-vdW-DF2 missed our pass mark (0.2 eV and 25%, with differences under 50% off and 85% right in sign). RPBE met it. Trends between faces are barely tested. No measured case had a halogen, a precursor or a large ligand, or was on Mo or a silicide.", "A random 162 steps were searched again on PET-MAD alone, about three times as hard and from another seed. In rev-vdW-DF2 its top was over 0.1 eV lower (about 14% of a typical barrier) in 24, and that much higher in 11. Only 10 of the lower ones were converged saddles that lead to the products, and those were at most 0.5 eV lower.", "As a test of the program alone, VASP made r²SCAN+rVV10 single points on the same structures for 1099 steps of smaller fragments without spin. Its barriers differed from our DFT code's by a mean 0.004 eV (0.6% of their mean size), and by at most 0.03."], "outcome": "The top is a saddle that was converged on DFT's forces, with a negative curvature along its mode. DFT relaxations from its two sides gave the structures before and after it. Those could stop at 0.05 eV/Å, so either may be a shelf and no true minimum.", "top_above_the_reactants_eV": {"rev-vdW-DF2": 0.69, "r²SCAN+rVV10": 0.7, "optB88-vdW": 0.73, "RPBE": 0.89, "range": "0.20 eV, 27% of their mean size (0.04 eV without RPBE)"}, "top_above_the_free_molecule_eV": {"rev-vdW-DF2": 0.21, "r²SCAN+rVV10": 0.09, "optB88-vdW": 0.19, "RPBE": 0.92, "range": "0.83 eV, 235% of their mean size (0.12 eV without RPBE)", "signs": "agree"}, "reaction_energy_eV": {"rev-vdW-DF2": -1.88, "r²SCAN+rVV10": -2.06, "optB88-vdW": -1.88, "RPBE": -1.72, "range": "0.34 eV, 18% of their mean size (0.18 eV without RPBE)", "signs": "agree"}, "rates": {"about": "By transition-state theory, at kT/h over the highest in free energy of the top and the two sides, with no tunnelling, diffusion or count of equivalent paths. Where two fragments meet, a constant is per site, and is to be multiplied by both coverages. The adsorbate's atoms vibrate harmonically on a rigid slab, with imaginary modes and those under 50 cm⁻¹ raised to that, which understates the entropy of what is loosely bound.", "°C": [200, 300, 400], "forward": {"rev-vdW-DF2_zero_point_change_to_the_top_eV": -0.12, "rev-vdW-DF2_prefactor_over_the_top_at_300_°C_per_s": "3.2e+11", "log10_rate_constant_per_s": {"rev-vdW-DF2": [5.5, 6.5, 7.3], "r²SCAN+rVV10": [5.4, 6.4, 7.2], "optB88-vdW": [5.1, 6.2, 7.0], "RPBE": [3.3, 4.7, 5.7], "range": [2.2, 1.8, 1.6], "range_without_RPBE": [0.4, 0.3, 0.3]}}, "backward": {"rev-vdW-DF2_zero_point_change_to_the_top_eV": -0.01, "rev-vdW-DF2_prefactor_over_the_top_at_300_°C_per_s": "3.8e+12", "log10_rate_constant_per_s": {"rev-vdW-DF2": [-14.7, -9.9, -6.6], "r²SCAN+rVV10": [-16.8, -11.7, -8.1], "optB88-vdW": [-15.2, -10.3, -6.9], "RPBE": [-15.2, -10.4, -7.0], "range": [2.1, 1.8, 1.5], "range_without_RPBE": [2.1, 1.8, 1.5]}}, "from_the_gas": {"about": "Of an ideal gas that is trapped at every collision, and then either leaves or takes this step, on 15 sites a nm².", "collisions_per_site_and_s_at_10_Pa": [14000.0, 13000.0, 12000.0], "log10_chance_per_collision": {"rev-vdW-DF2": [-5.0, -4.7, -4.4], "r²SCAN+rVV10": [-3.8, -3.6, -3.5], "optB88-vdW": [-4.9, -4.5, -4.3], "RPBE": [-12.7, -11.0, -9.7], "range": [8.9, 7.4, 6.2], "range_without_RPBE": [1.2, 1.1, 0.9]}}}, "in_rev-vdW-DF2": {"apart": {"CH3F*": "F to 1 Mo", "CH3*": "C to 2 Mo; H to 1 Mo", "F*": "F to 1 Mo"}, "along_the_path": {"before": {"eV_against_the_top_on_the_structures_mesh": -0.65, "parting_C1–F5_Å": 1.43, "bonded": "F to 1 Mo"}, "top": {"eV_against_the_top_on_the_structures_mesh": 0.0, "parting_C1–F5_Å": 1.56, "bonded": "C to 1 Mo; H to 1 Mo; F to 1 Mo"}, "after": {"eV_against_the_top_on_the_structures_mesh": -2.36, "parting_C1–F5_Å": 3.25, "bonded": "C to 1 Mo; F to 1 Mo"}}, "at_the_top": {"bonds_to_the_slab_Å": {"C1–Mo(s)": [2.39], "H3–Mo(s)": [1.83], "F5–Mo(s)": [2.31]}, "own_bonds_Å": {"C1–H2": 1.1, "C1–H3": 1.25, "C1–H4": 1.09, "C1–F5": 1.56}, "bader_charge_e": -0.36, "bader_charges_e": {"C1": 0.16, "H2": 0.07, "H3": -0.05, "H4": 0.06, "F5": -0.6}, "work_function_eV": {"clean": 4.15, "with_it": 3.86}, "d_band_centre_of_the_bonded_atoms_when_clean_eV": -0.3, "largest_move_of_a_slab_atom_Å": 0.1, "wavenumbers_cm-1": "475i 101 128 180 275 346 423 840 1151 1223 1309 1387 1798 2976 3059", "structure_Å": "C1 0.00 0.00 2.06; H2 -0.08 -0.63 2.96; H3 0.85 -0.75 1.54; H4 0.40 0.99 2.33; F5 -1.54 0.21 1.86; Mo(s) 0.72 -0.20 -0.21; Mo(s) -2.22 -0.15 -0.32"}}, "notes": ["No barrier was sought between the gas and its adsorbed state."], "run_times": ["a search for a fragment's poses with the learned potential PET-MAD (113 atoms): 206 s on 16 vCPUs (Intel Xeon).", "a search for a step's saddles with the learned potential PET-MAD (113 atoms): 2,835 s on 16 vCPUs (Intel Xeon).", "rev-vdW-DF2 search for a saddle and its ends in our DFT code, with the learned potential PET-MAD choosing the steps, 2 runs (113 atoms): 824 to 2,342 s each on 16 vCPUs (AMD EPYC).", "rev-vdW-DF2 relaxation of a slab in our DFT code (108 atoms): 56 s on 16 vCPUs (AMD EPYC).", "rev-vdW-DF2 single point on a slab in our DFT code, with a search for lower electronic states, 3 runs (108 to 113 atoms): 31 to 1,487 s each on 16 vCPUs (AMD EPYC, Intel Xeon).", "r²SCAN+rVV10 single point on a slab in our DFT code, with a search for lower electronic states, 2 runs (108 to 113 atoms): 227 to 1,213 s each on 16 vCPUs (AMD EPYC, Intel Xeon).", "optB88-vdW single point on a slab in our DFT code, with a search for lower electronic states, 2 runs (108 to 113 atoms): 95 to 130 s each on 16 vCPUs (AMD EPYC, Intel Xeon).", "RPBE single point on a slab in our DFT code, with a search for lower electronic states, 2 runs (108 to 113 atoms): 122 to 182 s each on 16 vCPUs (Intel Xeon).", "searches for saddles and their ends with a learned potential, and not DFT (113 atoms): 34 s on one shared H100.", "rev-vdW-DF2 force constants of an adsorbate by finite differences in our DFT code (113 atoms): 1,670 s on 16 vCPUs (Intel Xeon)."]}